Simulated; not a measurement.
{"material": "amorphous C₅₁Si₃₂N₁₇ at 2.909 g/cm³", "family": "covalent amorphous films", "design": {"base": "C", "second": "Si", "second_percent": 32, "third": "N", "third_percent": 17, "fourth": null, "fourth_percent": 0, "packing": 100}, "nominal_atomic_percent": {"C": 51.0, "N": 17.0, "Si": 32.0}, "method": "One cell of this glass, which learned potentials quenched from the melt and DFT then relaxed. One cell's values scatter about the glass's. Springs hindered gas molecules from forming while it was hot, and where there is Si they also hinder any O from bonding to C or H. The density is an input. So fast a quench leaves far more dangling bonds than a real film has, and the composition may really crystallise or unmix. VASP then calculated the cells in r²SCAN+rVV10 at one k-point, without spin. A cell counts as relaxed if no force is over 0.15 eV/Å. A learned potential proposes how the ions follow a strain or a field, and directions in which it slides are pinned. That can leave one cell's modulus a fifth too high. The moduli are Voigt's averages, an upper bound. Neighbours are counted within 0.4 Å of the sum of their covalent radii but not across four-membered rings, and their means are over the atoms other than hydrogen. The mean bond length averages each kind of bond's median, and leaves out bonds to hydrogen. The formation energy is from the elements' crystals and molecules, whose runs had their own cutoff and k-meshes, with no correction. The electrons' responses are plain r²SCAN's. The spectrum is of independent electrons on a finer mesh, with the empty bands raised by HSE06's shift. The index is at 633 nm, from ε∞ in a finite field, with that spectrum's dispersion. A defect's absorption can pull a cell's index below √ε∞.", "check_against_measurements": {"summary": "Against measurements on deposited films, at their measured densities, this method's mean error, and its root-mean-square error in a change, were: Young's modulus 15% high and 31% (9 cases, and 4 with no value); index 31% high and 76% (10 cases, and 7 with no value); dielectric constant κ 4% low and 23% (13 cases, and 1 with no value). Over amorphous materials of all sorts, they were 1% high and 2% for 50 bond lengths, and 1% high and 13% for 53 coordination numbers. The index did no better than predicting no change. No formation energy or thermal conductivity was compared.", "properties": {"Young's modulus": {"bar": "missed, with an error in a change of 31%, against a bar of 22% and 143% for predicting no change", "least_change_taken_as_resolved": "37%"}, "dielectric constant κ": {"bar": "missed, with an error in a change of 23%, against a bar of 15% and 40% for predicting no change", "least_change_taken_as_resolved": "27%"}, "mean bond length": {"bar": "missed, with an error in a change of 2.7% among films, against a bar of 2% and 22% for predicting no change", "least_change_taken_as_resolved": "4%"}, "mean coordination number": {"bar": "missed, with an error in a change of 13% (15% among films), against a bar of 10% and 69% for predicting no change", "least_change_taken_as_resolved": "17%"}}, "failed": {"refractive index": "an error in a change of 76%, against a bar of 3.5% and 18% for predicting no change"}}, "atoms_in_the_cell": {"C": 53, "N": 18, "Si": 33}, "density_g_per_cm3": 2.909, "youngs_modulus_gpa": 289.229, "mean_coordination": 3.519, "mean_bond_length_angstrom": 1.741, "formation_energy_ev_per_atom": 0.077, "pressure_gpa": 0.533, "bulk_modulus_gpa": 186.615, "shear_modulus_gpa": 116.466, "hse06_gap_between_levels_at_gamma_ev": 0.664, "failures": ["It gave no response to a field. Its ε∞ was very uneven or far too large, as a level in the gap can make it, and is left out."], "structure_from_the_learned_potential": {"cubic_cell_side_angstrom": 10.12, "positions_angstrom": {"C": [[8.426, 10.072, 1.843], [1.224, 7.327, 6.716], [2.532, 6.576, 3.295], [3.874, 7.74, 9.088], [5.607, 8.217, 5.428], [2.804, 0.218, 9.302], [4.865, 4.803, 9.921], [1.376, 4.774, 10.099], [4.272, 3.974, 2.876], [9.751, 6.275, 9.624], [9.209, 1.917, 3.484], [8.764, 7.88, 5.662], [4.068, 8.197, 7.775], [9.154, 7.161, 4.543], [7.941, 6.407, 1.138], [1.531, 3.62, 2.057], [0.7, 0.112, 5.765], [0.05, 1.275, 6.108], [7.744, 9.972, 3.218], [6.276, 7.912, 4.215], [8.227, 6.198, 3.654], [5.671, 1.313, 5.495], [4.678, 3.372, 0.35], [8.069, 7.888, 0.74], [1.175, 7.024, 3.043], [2.019, 5.233, 8.863], [4.092, 2.049, 8.002], [2.687, 6.501, 4.694], [9.621, 3.356, 3.695], [5.618, 1.662, 2.361], [0.485, 7.073, 4.293], [3.162, 3.087, 8.656], [8.945, 1.385, 7.008], [5.744, 6.476, 2.305], [3.13, 3.049, 0.04], [2.063, 3.905, 0.76], [9.795, 5.096, 1.8], [2.71, 4.194, 8.047], [0.298, 4.038, 2.534], [6.624, 5.689, 1.275], [8.997, 8.779, 1.349], [1.475, 6.937, 5.347], [4.059, 9.616, 7.328], [0.193, 5.398, 0.438], [6.822, 8.892, 3.298], [3.769, 5.798, 5.408], [5.185, 3.18, 1.812], [8.742, 5.893, 2.244], [5.913, 5.665, 10.11], [8.401, 6.675, 9.861], [6.464, 6.469, 3.747], [3.668, 0.573, 8.162], [8.079, 1.086, 4.048]], "N": [[2.004, 2.008, 4.321], [6.85, 8.399, 8.002], [5.599, 3.952, 5.859], [6.208, 0.905, 9.755], [6.959, 3.31, 8.217], [0.565, 1.542, 0.802], [6.79, 8.427, 0.36], [10.107, 9.196, 8.295], [1.083, 4.094, 5.915], [6.113, 6.04, 7.399], [0.915, 9.79, 2.934], [1.705, 8.475, 0.553], [3.576, 9.959, 4.206], [4.421, 9.118, 1.615], [7.892, 2.706, 1.041], [2.993, 1.309, 2.025], [6.905, 3.746, 3.665], [8.261, 4.568, 6.095]], "Si": [[5.894, 8.267, 1.82], [1.868, 0.26, 4.281], [0.702, 6.266, 8.089], [1.477, 8.964, 9.035], [0.652, 2.696, 5.051], [0.103, 8.698, 6.579], [9.844, 4.591, 6.927], [4.53, 2.638, 6.216], [5.666, 2.393, 9.069], [10.008, 0.857, 2.251], [9.004, 0.359, 8.652], [2.774, 2.745, 2.991], [4.83, 6.923, 6.539], [6.911, 3.902, 1.876], [7.003, 9.605, 9.183], [7.023, 1.186, 1.18], [3.393, 8.89, 0.286], [8.307, 4.475, 4.388], [7.228, 8.601, 6.329], [8.707, 2.938, 8.05], [2.818, 4.277, 6.2], [4.234, 0.366, 2.641], [4.671, 9.834, 5.561], [3.516, 6.053, 9.814], [6.436, 2.05, 3.963], [5.248, 4.881, 4.396], [7.521, 0.763, 5.912], [6.713, 4.511, 6.961], [2.291, 1.446, 0.487], [0.644, 8.376, 1.928], [6.725, 6.845, 8.839], [9.278, 2.246, 0.012], [3.825, 5.814, 2.157]]}}, "structure_relaxed_by_dft": {"cubic_cell_side_angstrom": 10.12, "positions_angstrom": {"C": [[8.383, 10.057, 1.827], [1.31, 7.529, 6.905], [2.536, 6.61, 3.34], [4.015, 7.731, 9.101], [5.632, 8.199, 5.426], [2.803, 0.186, 9.268], [4.876, 4.782, 9.957], [1.385, 4.787, 10.103], [4.257, 3.971, 2.884], [9.723, 6.243, 9.606], [9.184, 1.891, 3.449], [8.751, 7.841, 5.737], [4.106, 8.194, 7.783], [9.198, 7.178, 4.588], [7.941, 6.425, 1.155], [1.504, 3.595, 2.058], [0.68, 0.126, 5.758], [0.065, 1.299, 6.122], [7.757, 9.928, 3.212], [6.303, 7.879, 4.226], [8.254, 6.196, 3.666], [5.689, 1.307, 5.491], [4.659, 3.362, 0.362], [8.065, 7.874, 0.719], [1.196, 7.023, 3.087], [2.028, 5.276, 8.864], [4.08, 2.055, 7.984], [2.715, 6.613, 4.769], [9.624, 3.299, 3.707], [5.603, 1.642, 2.352], [0.521, 7.164, 4.363], [3.153, 3.102, 8.648], [8.936, 1.421, 7.008], [5.738, 6.455, 2.322], [3.121, 3.039, 0.029], [2.054, 3.903, 0.751], [9.76, 5.067, 1.789], [2.71, 4.217, 8.035], [0.286, 4.008, 2.535], [6.638, 5.673, 1.317], [8.998, 8.769, 1.333], [1.571, 7.123, 5.431], [4.091, 9.625, 7.318], [0.174, 5.384, 0.422], [6.806, 8.876, 3.288], [3.782, 5.82, 5.439], [5.181, 3.153, 1.815], [8.774, 5.923, 2.247], [5.944, 5.612, 0.017], [8.375, 6.649, 9.859], [6.481, 6.442, 3.751], [3.683, 0.575, 8.141], [8.125, 1.033, 4.038]], "N": [[2.017, 1.987, 4.326], [6.81, 8.383, 7.993], [5.583, 3.957, 5.86], [6.156, 0.91, 9.743], [6.973, 3.3, 8.199], [0.551, 1.538, 0.75], [6.772, 8.432, 0.336], [10.031, 9.26, 8.306], [1.087, 4.168, 5.865], [6.097, 6.022, 7.436], [0.935, 9.792, 2.888], [1.676, 8.399, 0.434], [3.587, 9.949, 4.207], [4.388, 9.081, 1.606], [7.882, 2.689, 1.04], [2.98, 1.293, 2.005], [6.931, 3.689, 3.667], [8.244, 4.609, 6.082]], "Si": [[5.883, 8.245, 1.809], [1.866, 0.239, 4.275], [0.67, 6.264, 8.06], [1.465, 8.943, 8.877], [0.701, 2.715, 5.084], [0.038, 8.741, 6.605], [9.829, 4.631, 6.884], [4.524, 2.634, 6.206], [5.661, 2.414, 9.048], [10.008, 0.826, 2.188], [8.93, 0.387, 8.673], [2.774, 2.734, 2.988], [4.848, 6.913, 6.551], [6.906, 3.881, 1.879], [6.945, 9.605, 9.153], [7.004, 1.171, 1.163], [3.376, 8.868, 0.249], [8.306, 4.464, 4.39], [7.243, 8.579, 6.348], [8.749, 2.989, 8.048], [2.823, 4.329, 6.199], [4.214, 0.338, 2.621], [4.693, 9.825, 5.55], [3.563, 6.049, 9.757], [6.44, 2.002, 3.941], [5.22, 4.9, 4.415], [7.527, 0.767, 5.933], [6.715, 4.512, 6.955], [2.286, 1.43, 0.452], [0.66, 8.336, 1.894], [6.66, 6.843, 8.891], [9.26, 2.258, 10.118], [3.815, 5.835, 2.18]]}}, "run_times": ["melt and quenches on learned NEPs in LAMMPS, and an anneal on PET-MAD-S 1.6, 6 runs (96 to 104 atoms): 3,031 to 7,478 s each on 4 vCPUs (AMD EPYC, Intel Xeon).", "r²SCAN+rVV10 relaxation in VASP, 5 runs (96 to 104 atoms): 294 to 382 s each on 16 vCPUs (AMD EPYC, Intel Xeon).", "r²SCAN response to a field in VASP, 2 runs (96 to 104 atoms): 1,110 to 1,178 s each on 16 vCPUs (AMD EPYC, Intel Xeon).", "r²SCAN+rVV10 force constants in VASP, 2 runs (96 to 104 atoms): 561 to 647 s each on 16 vCPUs (AMD EPYC).", "r²SCAN+rVV10 elastic constants in VASP, 5 runs (96 to 104 atoms): 437 to 980 s each on 16 vCPUs (AMD EPYC, Intel Xeon).", "HSE06 levels in VASP, 3 runs (96 to 104 atoms): 82 to 200 s each on 16 vCPUs (AMD EPYC, Intel Xeon).", "r²SCAN optical spectrum in VASP, 3 runs (96 to 104 atoms): 276 to 413 s each on 16 vCPUs (AMD EPYC, Intel Xeon).", "r²SCAN response to a field in VASP, with no result: 51 s on 16 vCPUs (AMD EPYC)."]}